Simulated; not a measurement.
{"formula": "K2PaSe3", "space_group": "C2/m", "property": "relaxed structure and formation energy", "method": {"name": "r²SCAN+rVV10", "program": "dft", "known_error": "On compounds of Pa to Cm in our tests, with or without rVV10, it missed over 50 measured formation enthalpies by 0.07 to 0.08 eV per atom and 147 volumes by 2.2% on average. Its competing phases and elements may have used any of our builds. Put on one zero, their energies agreed within 0.13 meV per atom in nine of ten, but about one magnetic run in fifty ended in another state."}, "notes": ["A learned potential took the relaxation's first steps, and DFT finished it. No distortion of lower symmetry was looked for, except any that an order of spins or orbitals brings, so the crystal may be unstable against one.", "The values with spin–orbit coupling rest on a further run, with no atom moved and the spins started along c. All the others leave it out. With Pa to Cm we haven't tested the coupling's effect on the formation energy against measurement, and it can differ much between functionals and between programs.", "The hull is built from a list of measured and predicted phases of these elements, in the same method. Most of those were relaxed by a learned potential and then loosely by DFT, which in a few left the potential's cell as it was.", "In our tests the cohesive energies of Th to Cm missed by up to 1 eV per atom.", "A label such as K1 counts that element's sites, in the structure's order.", "The formation energy is relative to bcc K, tetragonal Pa and trigonal Se.", "Our list of phases has no other structure of this formula, so none was compared.", "Few compounds of Pa have been made, so a missing competing phase is likelier than usual.", "A partly filled 5f shell has several states in r²SCAN, and a calculation can end in one that is up to 0.1 eV per atom above the lowest, with another gap and another ranking of the magnetic orders.", "The moments on protactinium are the spins alone, without the orbital moment, which opposes the spin and is usually as large or larger. The real moments on protactinium, and their order, may be quite different, or they may vanish.", "Protactinium has no stable isotope, so this crystal is radioactive.", "With spin–orbit coupling a gap in r²SCAN+rVV10 is usually too narrow, so it needn't be nearer the real one than the gap without.", "r²SCAN+rVV10 can choose the wrong magnetic order, or give one to a crystal that really has none."], "structure": {"cell": {"a": 7.573, "b": 13.102, "c": 7.931, "beta": 108.7}, "sites": [["K", "2a", 0, 0, 0], ["K", "2d", 0, 0.5, 0.5], ["K", "4g", 0, 0.3448, 0], ["Pa", "4h", 0, 0.1679, 0.5], ["Se", "4i", 0.2048, 0, 0.7111], ["Se", "8j", 0.2434, 0.1839, 0.2851]], "relaxed_in": "r²SCAN+rVV10", "before_relaxation": {"source": "a calculated one from the Alexandria database", "space_group": "C2/m", "cell": {"a": 7.625, "b": 13.204, "c": 8.086, "beta": 108.63}, "sites": [["K", "2a", 0, 0, 0], ["K", "2d", 0, 0.5, 0.5], ["K", "4g", 0, 0.3433, 0], ["Pa", "4h", 0, 0.1676, 0.5], ["Se", "4i", 0.2008, 0, 0.7088], ["Se", "8j", 0.243, 0.1855, 0.2896]]}}, "values": {"formation_energy_eV_per_atom": -1.662, "energy_above_hull_meV_per_atom": 0, "cohesive_energy_eV_per_atom": 4.46, "band_gap_eV": 0.93, "gap_is_direct": true, "least_direct_gap_eV": 0.93, "density_g_per_cm3": 4.87, "volume_Å3_per_atom": 31.06, "magnetic_order": "antiferromagnetic", "kind_of_order_is_decided_in_this_method": true, "net_moment_μB_per_formula_unit": 0.0, "formation_energy_with_spin_orbit_eV_per_atom": -1.66, "band_gap_with_spin_orbit_eV": 0.72, "dimensions_of_bonding": 3, "is_polar": false, "nearest_neighbours_Å": {"Pa–Se": 2.89, "K–Se": 3.15}, "neighbours": {"K1": "6 Se (2 at 3.15 and 4 at 3.41 Å) [KSe₆ octahedron, angles 79 to 101°]", "K2": "6 Se (2 at 3.19 and 4 at 3.22 Å) [KSe₆ octahedron, angles 83 to 97°]", "K3": "6 Se (2 at 3.21, 2 at 3.33 and 2 at 3.44 Å) [KSe₆ octahedron, angles 77 to 105°]", "Pa": "6 Se at 2.89 Å [PaSe₆ octahedron, angles 81 to 95°]", "Se1": "2 Pa at 2.89 Å and 4 K (1 at 3.15, 1 at 3.19 and 2 at 3.33 Å)", "Se2": "2 Pa at 2.89 Å (98° apart) and 4 K at 3.21 to 3.44 Å"}, "lowest_mixture_of_other_formulas": [{"formula": "K5Pa3Se8", "space_group": "R-3m", "share_of_atoms": 0.667, "formation_energy_eV_per_atom": -1.6, "structure_is_from": "Alexandria"}, {"formula": "K3PaSe4", "space_group": "P2/c", "share_of_atoms": 0.333, "formation_energy_eV_per_atom": -1.612, "structure_is_by_analogy": true}], "energy_above_that_mixture_meV_per_atom": -58}, "notes_on_the_results": {"notes": ["Through its 6 Se, Pa shares edges with 3 Pa. That count leaves out K.", "The relaxed crystal is itself among the listed phases, one from Alexandria.", "The band gap is direct, at the zone-boundary point k = (0.5, 0.5, −0.5). The valence bands are as high at the zone-boundary point k = (0, 1, 0), to within 0.01 eV. r²SCAN puts the filled 5f levels of protactinium too high and the empty ones too low, so the real gap may be much wider than r²SCAN's. Here k is in the reciprocal axes of the conventional cell."]}, "run_times": {"relaxation_and_ground_state": ["The learned potential PET-MAD, first guess at the structure, which DFT may not use (12 atoms): 13 s on 4 vCPUs (AMD EPYC).", "r²SCAN+rVV10 single point, 2 runs (12 atoms): 16 s (60 k-points, light settings) and 30 s (3×3×3 k-mesh, spin-polarised) on 4 vCPUs (Intel Xeon).", "r²SCAN+rVV10 single point, 14 runs (spin-polarised): from 5 s (12 atoms, 60 k-points, light settings) to 33 s (24 atoms, 32 k-points, light settings) on 16 vCPUs, summing to 4.2 min.", "r²SCAN+rVV10 relaxation, 2 runs (12 atoms, 60 k-points, spin-polarised): 12 s (6 steps) and 15 s (5 steps) on 16 vCPUs (AMD EPYC).", "r²SCAN+rVV10 single point with band energies, 3 runs (12 atoms, spin-polarised): from 8 s (32 k-points, bands at 10 k-points) to 36 s (96 k-points, bands at 12 k-points) on 16 vCPUs, summing to 68 s.", "r²SCAN+rVV10+SOC single point with band energies, 2 runs (12 atoms, 32 k-points): 18 s (bands at 10 k-points) and 23 s (with a search for the band edges over many further k-points) on 16 vCPUs (AMD EPYC).", "Together these used 1.8 vCPU-hours."]}}